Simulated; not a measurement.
{"formula": "Ga4Al3", "space_group": "P6_3/m", "property": "optical response and colour of a metal", "method": {"name": "r²SCAN", "program": "dft", "known_error": "In our tests on 21 metals, its reflectance near 633 nm missed the measured one by 4 percentage points in the median, but by 19 to 28 in copper, TiN and AuAl₂, and in an earlier test by 38 in VN."}, "notes": ["The spectrum is that of independent particles, without local fields or spin–orbit coupling. The free electrons' damping isn't calculated, but taken as 0.1 eV. The transitions between bands are smeared by 0.1 eV, and their lifetimes, which would smooth peaks and dips, are left out.", "A reflectance is a flat surface's at normal incidence, and the colour is that of its mirror reflection in daylight. They and ε are means over polarisations. The film is free-standing and has that mean ε, and the sunlight is AM1.5G. The sphere is far smaller than the wavelength, and a value for a range is a mean over photon energy.", "The lowest plasmon is taken as the first energy at which ε₁ rises through zero with an ε₂ under 2, or under 5 if that zero is sharp. The strongest peak of energy loss can lie far higher. Over 8 eV ε₁ often grazes zero, so the plasmon can be many eV wide, and another zero could have counted. Its energy hasn't been tested against measurement."], "structure": {"cell": {"a": 10.43, "c": 2.77}, "sites": [["Ga", "2c", "1/3", "2/3", 0.25], ["Ga", "6h", 0.2573, 0.0608, 0.25], ["Al", "6h", 0.4623, 0.3711, 0.25]], "relaxed_in": "r²SCAN", "starting_structure": "a calculated one from the Alexandria database"}, "values": {"unscreened_plasma_energy_of_free_electrons_eV": 6.45, "least_unscreened_plasma_energy_over_polarisations_eV": 5.11, "polarisation_of_plasmon_and_onset": "along c", "lowest_plasmon_eV": 14.05, "interband_onset_eV": null, "reflectance_percent": {"450 nm": 86, "550 nm": 84, "633 nm": 86, "650 nm": 87}, "permittivity_at_633_nm": {"ε1": -45, "ε2": 27}, "interband_ε2": {"0.5 eV": 247, "0.75 eV": 125, "1 eV": 95, "1.25 eV": 77, "1.5 eV": 54, "2 eV": 25, "3 eV": 9.0, "5 eV": 2.2}, "plasmonic_quality_−ε1/ε2_at_633_nm": 1.7, "colour_CIELAB": {"L*": 94, "a*": 1, "b*": -1, "C*": 2}, "sunlight_absorbed_by_an_opaque_piece_percent": 15, "daylight_through_a_10_nm_film_percent": 10, "width_of_hyperbolic_range_eV": 0.0, "absorption_of_a_small_sphere_in_water_um2_per_um3": {"400 to 700 nm": 4.3, "700 to 1350 nm": 1.2}, "mean_interband_ε2_from_800_to_2500_nm": 107}, "ground_state": {"method": "r²SCAN", "program": "dft", "energy_above_hull_meV_per_atom": 152, "magnetic_order": "none"}, "notes_on_the_results": {"notes": ["The free electrons' plasma energy is 6.45 eV (5.1 across c and 8.5 along c). The plasmon is given for light polarised along c, where the crystal conducts best. With the transitions between bands, the lowest plasmon lies at 14.05 eV, where that polarisation's ε₁ rises through zero and ε₂, with the free electrons' part, is 0.04.", "For light polarised along c, the ε₂ of the transitions between bands is already over 1 at 0.3 eV, the lowest energy that is looked at, so no onset is given. But it falls under 1 higher up. Counting only energies below 5 eV, it stays there longest from 4.62 eV, and that stretch lasts up to 19 eV, as far as is looked. A clear window, in which it stays under 1 just above the plasmon, is looked for only where the plasmon lies under 5 eV.", "At 633 nm, by axis, ε is −37 + 33i across c and −59 + 14i along c. Depending on the polarisation, it reflects 82% across c and 94% along c, a contrast of 12 points.", "The absorption of a small sphere of it in water has no strong, clear peak between 0.5 and 5 eV, but rises to 43 μm² per μm³ by 5 eV. The sphere's plasmon needs ε₁ near −3.5 and a small ε₂."]}, "run_times": {"this_property": ["r²SCAN single point with independent-particle optics (14 atoms, 400 k-points, 140 bands, k·p interpolation between the k-points): 81 s on 16 vCPUs (Intel Xeon)."]}}